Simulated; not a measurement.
{"material": "amorphous Ca₀.₇Si₀.₃O₁.₁₁N₀.₁₂ on InP", "family": "amorphous insulators on silicon, germanium and other cubic channels", "design": {"channel": "InP", "host": "Ca", "guest": "Si", "share": 0.3, "nitrogen": 0.1}, "what": "one periodic stack of amorphous Ca₀.₇Si₀.₃O₁.₁₁N₀.₁₂ and InP(001), with two interfaces", "formula": "Ca49In48N10O88P40Si21", "method": "A stack is periodic, with two abrupt interfaces on InP(001), and has no native oxide, interlayer, hydrogen or fixed charge. Both of the channel's faces end in In. The insulator has just enough extra anions to take the electrons of the faces' cut bonds. The insulator was melted and quenched between the faces by the learned potential PET-MAD, with every mass set to 25 u, under restraints that keep the channel whole, its back bonds free of anions, the anions apart and the film unpolarised. Then r²SCAN relaxed it for up to about eight steps at one k-point, with the channel's inner planes held, and lined up the two sides by the potentials at their atoms. The insulator's edges are medians over 6 cells of the glass alone, which PET-MAD quenched and r²SCAN relaxed. They are from PBE0 with 1/ε∞ of exact exchange, in one snapshot of PET-MAD's zero-point and 300 K vibrations. The channel's edges are HSE06's at r²SCAN's lattice, with the valence edge raised as spin–orbit coupling raises r²SCAN's. The code is our DFT code, but for the channel's lattice and spin–orbit shift and the glass's ε∞, which are VASP's.", "check_against_measurements": {"summary": "This method failed its check, against internal photoemission from one group on 12 channels and photoemission from seven groups on silicon. Between channels, a change in the insulator's conduction edge over the channel's valence edge was 0.68 eV off (root mean square), where 0.5 was allowed and predicting no change gives 0.70. A change of insulator was 0.69 eV off for electrons, against 0.64, and 0.87 for holes, against 0.92. Without silica, both were about twice as far off as predicting no change. Against internal photoemission, the conduction edges of insulators other than silica lay 0.5 eV too low on silicon, on average, and 0.5 eV too high on germanium. Barriers for holes were 0.7 eV too high on average, and Al₂O₃'s and HfO₂'s on silicon 0.9 to 2.3 eV too high. Nine of the alloy channels weren't compared, SiGe among them. The channel's gap, which the barrier for electrons subtracts, is unchecked, as are the density, the permittivity and the bonds.", "properties": {}}, "caveats": ["The potential feels no long-range field, and it sets where the ions near the interface end up, and so the interface's dipole. Melting eight pairs again in r²SCAN moved their mean barriers by up to 0.7 eV, and the standard errors leave that out.", "A stack has a gap if r²SCAN gives it over 0.3 eV at its one k-point. The others are averaged in, and the mean is unsound if they are the majority.", "By our own rule, a cell is partly crystallised if its cations' strongest Bragg peak is over half a perfect crystal's. Glassy ones have 0.15 to 0.4 of it, and some lie between.", "The hybrid's gaps of these glasses can miss those of real films by about 2 eV either way. Silica's is 9.9 eV against a measured 8.9 (Afanas'ev and Stesmans, 2000)."], "this_stack": {"electron_barrier_ev": 2.548, "hole_barrier_ev": 1.183, "r2scan_gap_at_one_k_point_ev": 1.088}, "mean_of_all_stacks": {"electron_barrier_ev": 2.645, "hole_barrier_ev": 1.084, "percent_with_a_gap": 90.0}, "partly_crystallised": false, "strongest_bragg_peak_of_the_cations": 0.148, "mean_atom_of_the_channel_faces": {"bonds_to_insulator_anions": 2.312, "bonds_to_insulator_cations": 0.438, "bonds_along_the_face": 0.0, "share_with_under_four_bonds": 0.0}, "largest_force_left_ev_angstrom": 0.107, "quench_ps": 14.1, "structure_from_learned_potential": {"lattice_angstrom": [[11.81, 0.0, 0.0], [0.0, 11.81, 0.0], [0.0, 0.0, 34.148]], "sites_fractional": [["In", 0.0282, 0.029, 0.4278], ["In", 0.2761, 0.258, 0.4598], ["In", 0.0029, 0.5224, 0.4185], ["In", 0.2439, 0.726, 0.4413], ["In", 0.5002, 0.9702, 0.4289], ["In", 0.8068, 0.2864, 0.4353], ["In", 0.497, 0.5029, 0.4321], ["In", 0.7213, 0.7244, 0.4314], ["P", 0.1389, 0.3701, 0.3957], ["P", 0.381, 0.13, 0.3971], ["P", 0.1347, 0.8715, 0.393], ["P", 0.3696, 0.624, 0.3905], ["P", 0.6349, 0.3744, 0.3935], ["P", 0.8889, 0.14, 0.3875], ["P", 0.6337, 0.8676, 0.3858], ["P", 0.8633, 0.6368, 0.383], ["In", 0.0147, 0.2621, 0.3456], ["In", 0.2567, 0.004, 0.3489], ["In", 0.0063, 0.7602, 0.3457], ["In", 0.2481, 0.4958, 0.3473], ["In", 0.5023, 0.2498, 0.3486], ["In", 0.7585, 0.0081, 0.3461], ["In", 0.4953, 0.7466, 0.3454], ["In", 0.7462, 0.4964, 0.3445], ["P", 0.125, 0.125, 0.3026], ["P", 0.375, 0.375, 0.3026], ["P", 0.125, 0.625, 0.3026], ["P", 0.375, 0.875, 0.3026], ["P", 0.625, 0.125, 0.3026], ["P", 0.875, 0.375, 0.3026], ["P", 0.625, 0.625, 0.3026], ["P", 0.875, 0.875, 0.3026], ["In", 0.0, 0.0, 0.2594], ["In", 0.25, 0.25, 0.2594], ["In", 0.0, 0.5, 0.2594], ["In", 0.25, 0.75, 0.2594], ["In", 0.5, 0.0, 0.2594], ["In", 0.75, 0.25, 0.2594], ["In", 0.5, 0.5, 0.2594], ["In", 0.75, 0.75, 0.2594], ["P", 0.125, 0.375, 0.2161], ["P", 0.375, 0.125, 0.2161], ["P", 0.125, 0.875, 0.2161], ["P", 0.375, 0.625, 0.2161], ["P", 0.625, 0.375, 0.2161], ["P", 0.875, 0.125, 0.2161], ["P", 0.625, 0.875, 0.2161], ["P", 0.875, 0.625, 0.2161], ["In", 0.0, 0.25, 0.1729], ["In", 0.25, 0.0, 0.1729], ["In", 0.0, 0.75, 0.1729], ["In", 0.25, 0.5, 0.1729], ["In", 0.5, 0.25, 0.1729], ["In", 0.75, 0.0, 0.1729], ["In", 0.5, 0.75, 0.1729], ["In", 0.75, 0.5, 0.1729], ["P", 0.125, 0.125, 0.1297], ["P", 0.375, 0.375, 0.1297], ["P", 0.125, 0.625, 0.1297], ["P", 0.375, 0.875, 0.1297], ["P", 0.625, 0.125, 0.1297], ["P", 0.875, 0.375, 0.1297], ["P", 0.625, 0.625, 0.1297], ["P", 0.875, 0.875, 0.1297], ["In", 0.9885, 0.005, 0.0866], ["In", 0.2472, 0.2561, 0.0869], ["In", 0.0057, 0.4941, 0.0845], ["In", 0.2646, 0.7369, 0.0891], ["In", 0.5082, 0.9956, 0.0846], ["In", 0.7546, 0.2472, 0.0837], ["In", 0.5115, 0.4879, 0.0873], ["In", 0.7502, 0.7567, 0.0834], ["P", 0.1351, 0.3762, 0.036], ["P", 0.3823, 0.1391, 0.0467], ["P", 0.1189, 0.8584, 0.0556], ["P", 0.394, 0.6167, 0.0458], ["P", 0.6227, 0.3652, 0.0388], ["P", 0.8743, 0.1215, 0.0361], ["P", 0.6375, 0.8866, 0.0357], ["P", 0.8955, 0.6298, 0.0378], ["In", 0.0382, 0.2123, 0.9964], ["In", 0.2542, 0.9902, 0.0243], ["In", 0.0704, 0.7207, 0.0012], ["In", 0.2796, 0.5077, 0.9959], ["In", 0.4776, 0.2526, 0.989], ["In", 0.7058, 0.0783, 0.9825], ["In", 0.5167, 0.7375, 0.0001], ["In", 0.7453, 0.5104, 0.0052], ["O", 0.8235, 0.317, 0.8876], ["O", 0.5499, 0.3309, 0.5931], ["O", 0.7896, 0.4497, 0.9476], ["O", 0.3611, 0.8978, 0.5418], ["O", 0.184, 0.4128, 0.6705], ["Si", 0.2179, 0.5404, 0.6859], ["Ca", 0.5256, 0.1422, 0.781], ["Si", 0.4018, 0.065, 0.6722], ["O", 0.9933, 0.6141, 0.6037], ["Ca", 0.9827, 0.7752, 0.4914], ["Ca", 0.8791, 0.2233, 0.5779], ["Ca", 0.1593, 0.2594, 0.6338], ["O", 0.1101, 0.8361, 0.855], ["O", 0.4004, 0.2931, 0.7755], ["O", 0.8355, 0.7109, 0.9028], ["N", 0.1254, 0.4132, 0.8882], ["N", 0.2724, 0.6264, 0.6481], ["Ca", 0.2958, 0.6397, 0.7883], ["Ca", 0.7523, 0.5522, 0.7138], ["O", 0.7088, 0.8801, 0.6922], ["Ca", 0.8621, 0.5664, 0.8025], ["Ca", 0.2456, 0.193, 0.8058], ["O", 0.9416, 0.9655, 0.4757], ["Ca", 0.0801, 0.8728, 0.792], ["O", 0.2928, 0.7065, 0.5061], ["O", 0.6292, 0.9465, 0.7771], ["O", 0.1487, 0.245, 0.753], ["O", 0.4396, 0.5686, 0.8987], ["Ca", 0.0349, 0.4428, 0.5025], ["Si", 0.886, 0.2199, 0.6729], ["O", 0.5293, 0.0942, 0.6538], ["Ca", 0.4905, 0.894, 0.828], ["O", 0.047, 0.0053, 0.9116], ["Ca", 0.2491, 0.7871, 0.7098], ["N", 0.1805, 0.1574, 0.5701], ["Ca", 0.2073, 0.7108, 0.8857], ["Ca", 0.5067, 0.0386, 0.5408], ["Si", 0.3427, 0.9659, 0.7546], ["O", 0.044, 0.2476, 0.9371], ["N", 0.5454, 0.1174, 0.9584], ["N", 0.4305, 0.7654, 0.9389], ["Ca", 0.2126, 0.9892, 0.5942], ["O", 0.7866, 0.2239, 0.9556], ["O", 0.6674, 0.1615, 0.5593], ["Ca", 0.9469, 0.4754, 0.6499], ["N", 0.2148, 0.6664, 0.9671], ["O", 0.7716, 0.6342, 0.5722], ["O", 0.0179, 0.4571, 0.8181], ["O", 0.6961, 0.1943, 0.7487], ["O", 0.4609, 0.4746, 0.6604], ["O", 0.9678, 0.1167, 0.688], ["O", 0.0366, 0.7951, 0.6922], ["O", 0.0414, 0.9265, 0.6114], ["O", 0.7591, 0.3698, 0.5712], ["Ca", 0.6828, 0.0355, 0.6123], ["O", 0.2505, 0.3895, 0.8204], ["O", 0.3739, 0.3838, 0.9661], ["O", 0.0101, 0.2656, 0.5308], ["Si", 0.9964, 0.1189, 0.8301], ["Si", 0.3026, 0.7863, 0.9619], ["O", 0.1237, 0.0416, 0.9832], ["O", 0.2159, 0.88, 0.9378], ["Ca", 0.7612, 0.5576, 0.5052], ["Si", 0.1407, 0.4618, 0.8411], ["O", 0.6261, 0.6647, 0.7391], ["N", 0.4315, 0.017, 0.7189], ["O", 0.2375, 0.2065, 0.8898], ["Ca", 0.7005, 0.7561, 0.6356], ["O", 0.8895, 0.0214, 0.5605], ["O", 0.2249, 0.7667, 0.5792], ["O", 0.637, 0.1722, 0.8333], ["Si", 0.9219, 0.9133, 0.5882], ["N", 0.8597, 0.3253, 0.707], ["O", 0.5949, 0.6242, 0.4639], ["Ca", 0.6536, 0.0578, 0.704], ["O", 0.5093, 0.6686, 0.6276], ["Ca", 0.6176, 0.5382, 0.9205], ["Ca", 0.544, 0.9392, 0.927], ["O", 0.399, 0.157, 0.498], ["O", 0.9393, 0.1778, 0.7923], ["Si", 0.4066, 0.5712, 0.6317], ["Ca", 0.6597, 0.508, 0.6081], ["O", 0.2133, 0.3414, 0.5127], ["O", 0.7299, 0.1758, 0.4719], ["O", 0.3805, 0.7574, 0.8594], ["O", 0.1497, 0.1192, 0.4632], ["O", 0.452, 0.338, 0.8495], ["O", 0.0939, 0.6304, 0.4572], ["Ca", 0.2366, 0.999, 0.8757], ["Si", 0.9072, 0.6544, 0.5687], ["O", 0.1527, 0.8891, 0.517], ["O", 0.8878, 0.4308, 0.4598], ["O", 0.2087, 0.9583, 0.7426], ["Si", 0.7395, 0.6896, 0.8676], ["Ca", 0.772, 0.0717, 0.798], ["O", 0.1354, 0.3855, 0.5807], ["O", 0.4104, 0.3837, 0.4657], ["Si", 0.029, 0.6878, 0.7229], ["Ca", 0.921, 0.4779, 0.896], ["O", 0.3744, 0.8587, 0.4517], ["Si", 0.2527, 0.8089, 0.5348], ["Ca", 0.0968, 0.7496, 0.6311], ["Ca", 0.6812, 0.3534, 0.8393], ["O", 0.4416, 0.0047, 0.8784], ["O", 0.1232, 0.7152, 0.7562], ["N", 0.2948, 0.5493, 0.7267], ["Ca", 0.4936, 0.5224, 0.7305], ["O", 0.1865, 0.5892, 0.8397], ["Ca", 0.3403, 0.4051, 0.9005], ["Ca", 0.5202, 0.2937, 0.6563], ["Si", 0.4658, 0.7032, 0.8924], ["O", 0.3443, 0.8541, 0.0009], ["O", 0.0289, 0.2137, 0.8631], ["N", 0.6071, 0.7316, 0.8826], ["O", 0.3373, 0.9656, 0.6455], ["Ca", 0.4068, 0.3797, 0.5386], ["O", 0.6567, 0.6428, 0.9765], ["O", 0.9511, 0.5943, 0.5286], ["O", 0.0013, 0.8446, 0.9617], ["Ca", 0.0556, 0.0833, 0.7434], ["Si", 0.1165, 0.2697, 0.8964], ["Ca", 0.2831, 0.3261, 0.7207], ["Ca", 0.0454, 0.0682, 0.5193], ["O", 0.7986, 0.7434, 0.8279], ["Ca", 0.798, 0.794, 0.961], ["Ca", 0.5506, 0.2396, 0.4691], ["O", 0.6185, 0.3439, 0.9134], ["Ca", 0.4251, 0.8274, 0.6053], ["O", 0.3361, 0.1898, 0.6706], ["O", 0.5755, 0.9546, 0.4856], ["Si", 0.0915, 0.9452, 0.9501], ["O", 0.1137, 0.0568, 0.8177], ["O", 0.9, 0.036, 0.8487], ["O", 0.9326, 0.794, 0.5618], ["Ca", 0.9009, 0.9334, 0.6846], ["Si", 0.7484, 0.327, 0.9277], ["O", 0.3749, 0.8273, 0.7613], ["Ca", 0.4915, 0.7778, 0.4964], ["O", 0.7746, 0.4045, 0.7742], ["Si", 0.7387, 0.3212, 0.7356], ["Si", 0.1407, 0.279, 0.5495], ["Si", 0.3936, 0.3891, 0.8102], ["O", 0.7705, 0.1567, 0.6562], ["Ca", 0.5194, 0.1785, 0.8858], ["Ca", 0.9881, 0.3395, 0.7637], ["O", 0.955, 0.2817, 0.636], ["Ca", 0.8918, 0.1291, 0.909], ["O", 0.4392, 0.5092, 0.7965], ["O", 0.777, 0.5751, 0.6524], ["O", 0.3833, 0.5227, 0.5868], ["O", 0.6314, 0.3832, 0.7132], ["Si", 0.6445, 0.2993, 0.5597], ["Ca", 0.2894, 0.0054, 0.4841], ["Ca", 0.5493, 0.8314, 0.7288], ["O", 0.7503, 0.5476, 0.8609], ["O", 0.8254, 0.8947, 0.6211], ["O", 0.5768, 0.9074, 0.5843], ["O", 0.7575, 0.9643, 0.9384], ["Ca", 0.9391, 0.8655, 0.8778], ["O", 0.9068, 0.6533, 0.7417], ["O", 0.7992, 0.7378, 0.4833], ["Ca", 0.1996, 0.5625, 0.5823], ["O", 0.0758, 0.5854, 0.693], ["Ca", 0.7654, 0.0068, 0.4971], ["Ca", 0.7748, 0.813, 0.763], ["O", 0.9185, 0.9364, 0.7576], ["O", 0.3647, 0.0316, 0.7962], ["O", 0.5924, 0.3536, 0.5196]]}, "structure_after_r2scan": {"lattice_angstrom": [[11.81, 0.0, 0.0], [0.0, 11.81, 0.0], [0.0, 0.0, 34.148]], "sites_fractional": [["In", 0.0207, 0.027, 0.4268], ["In", 0.2611, 0.2585, 0.461], ["In", 0.9934, 0.5195, 0.4191], ["In", 0.232, 0.7249, 0.4418], ["In", 0.4871, 0.9694, 0.4284], ["In", 0.7958, 0.2819, 0.4372], ["In", 0.4864, 0.4997, 0.4323], ["In", 0.7092, 0.7254, 0.4308], ["P", 0.133, 0.3699, 0.3965], ["P", 0.3727, 0.1316, 0.397], ["P", 0.1298, 0.8704, 0.3924], ["P", 0.3625, 0.6246, 0.3909], ["P", 0.6286, 0.3738, 0.3941], ["P", 0.8816, 0.1413, 0.3877], ["P", 0.6258, 0.8706, 0.3856], ["P", 0.8563, 0.6379, 0.3837], ["In", 0.0117, 0.2599, 0.3461], ["In", 0.2543, 0.0022, 0.349], ["In", 0.0028, 0.7573, 0.3458], ["In", 0.2453, 0.4933, 0.3477], ["In", 0.4994, 0.2471, 0.349], ["In", 0.7563, 0.0065, 0.3462], ["In", 0.492, 0.744, 0.3456], ["In", 0.7433, 0.4939, 0.3451], ["P", 0.125, 0.125, 0.3026], ["P", 0.375, 0.375, 0.3026], ["P", 0.125, 0.625, 0.3026], ["P", 0.375, 0.875, 0.3026], ["P", 0.625, 0.125, 0.3026], ["P", 0.875, 0.375, 0.3026], ["P", 0.625, 0.625, 0.3026], ["P", 0.875, 0.875, 0.3026], ["In", 0.0, 0.0, 0.2594], ["In", 0.25, 0.25, 0.2594], ["In", 0.0, 0.5, 0.2594], ["In", 0.25, 0.75, 0.2594], ["In", 0.5, 0.0, 0.2594], ["In", 0.75, 0.25, 0.2594], ["In", 0.5, 0.5, 0.2594], ["In", 0.75, 0.75, 0.2594], ["P", 0.125, 0.375, 0.2161], ["P", 0.375, 0.125, 0.2161], ["P", 0.125, 0.875, 0.2161], ["P", 0.375, 0.625, 0.2161], ["P", 0.625, 0.375, 0.2161], ["P", 0.875, 0.125, 0.2161], ["P", 0.625, 0.875, 0.2161], ["P", 0.875, 0.625, 0.2161], ["In", 0.0, 0.25, 0.1729], ["In", 0.25, 0.0, 0.1729], ["In", 0.0, 0.75, 0.1729], ["In", 0.25, 0.5, 0.1729], ["In", 0.5, 0.25, 0.1729], ["In", 0.75, 0.0, 0.1729], ["In", 0.5, 0.75, 0.1729], ["In", 0.75, 0.5, 0.1729], ["P", 0.125, 0.125, 0.1297], ["P", 0.375, 0.375, 0.1297], ["P", 0.125, 0.625, 0.1297], ["P", 0.375, 0.875, 0.1297], ["P", 0.625, 0.125, 0.1297], ["P", 0.875, 0.375, 0.1297], ["P", 0.625, 0.625, 0.1297], ["P", 0.875, 0.875, 0.1297], ["In", 0.9849, 0.0079, 0.0866], ["In", 0.246, 0.2567, 0.0865], ["In", 0.0038, 0.4941, 0.0845], ["In", 0.2616, 0.7395, 0.0888], ["In", 0.5042, 0.9985, 0.0845], ["In", 0.7522, 0.2487, 0.0829], ["In", 0.5088, 0.4895, 0.0868], ["In", 0.7488, 0.7575, 0.083], ["P", 0.1289, 0.3743, 0.0358], ["P", 0.3788, 0.1394, 0.0453], ["P", 0.1134, 0.8596, 0.056], ["P", 0.3879, 0.6168, 0.0453], ["P", 0.6158, 0.3647, 0.0378], ["P", 0.8666, 0.1188, 0.0355], ["P", 0.631, 0.887, 0.0355], ["P", 0.8892, 0.6283, 0.038], ["In", 0.0288, 0.2114, 0.9966], ["In", 0.2472, 0.9917, 0.0235], ["In", 0.0611, 0.7226, 0.0018], ["In", 0.2698, 0.5077, 0.996], ["In", 0.4712, 0.2543, 0.9863], ["In", 0.6893, 0.0721, 0.9825], ["In", 0.506, 0.7404, 0.9994], ["In", 0.7366, 0.5124, 0.0041], ["O", 0.7927, 0.3101, 0.8873], ["O", 0.5228, 0.3354, 0.5951], ["O", 0.7729, 0.4481, 0.9464], ["O", 0.3419, 0.8999, 0.5423], ["O", 0.1489, 0.4128, 0.67], ["Si", 0.1852, 0.5397, 0.6861], ["Ca", 0.4942, 0.142, 0.7826], ["Si", 0.3755, 0.0663, 0.6746], ["O", 0.9674, 0.6137, 0.6032], ["Ca", 0.9683, 0.7751, 0.491], ["Ca", 0.8537, 0.2237, 0.5739], ["Ca", 0.1172, 0.2505, 0.6371], ["O", 0.089, 0.8379, 0.8543], ["O", 0.372, 0.2954, 0.7756], ["O", 0.8134, 0.7176, 0.9016], ["N", 0.1057, 0.4116, 0.8891], ["N", 0.2425, 0.6266, 0.6489], ["Ca", 0.2637, 0.6391, 0.7879], ["Ca", 0.7229, 0.5525, 0.7135], ["O", 0.6812, 0.8785, 0.692], ["Ca", 0.8334, 0.5688, 0.802], ["Ca", 0.2173, 0.1968, 0.8088], ["O", 0.9309, 0.9628, 0.4734], ["Ca", 0.0488, 0.8755, 0.7916], ["O", 0.281, 0.7087, 0.5059], ["O", 0.602, 0.9479, 0.7755], ["O", 0.1195, 0.2514, 0.757], ["O", 0.4252, 0.5685, 0.8985], ["Ca", 0.0172, 0.4447, 0.5042], ["Si", 0.8679, 0.2162, 0.6739], ["O", 0.504, 0.0982, 0.6572], ["Ca", 0.4659, 0.8881, 0.8269], ["O", 0.0323, 0.0056, 0.9118], ["Ca", 0.2181, 0.7885, 0.71], ["N", 0.1533, 0.1579, 0.5718], ["Ca", 0.1831, 0.712, 0.8867], ["Ca", 0.4918, 0.036, 0.5417], ["Si", 0.3126, 0.966, 0.7559], ["O", 0.0286, 0.244, 0.9372], ["N", 0.5304, 0.1116, 0.9566], ["N", 0.4177, 0.7656, 0.9389], ["Ca", 0.1908, 0.991, 0.5958], ["O", 0.766, 0.2229, 0.957], ["O", 0.6432, 0.1635, 0.564], ["Ca", 0.9183, 0.4744, 0.6486], ["N", 0.2029, 0.6651, 0.967], ["O", 0.7479, 0.6356, 0.5708], ["O", 0.9895, 0.4589, 0.8214], ["O", 0.6646, 0.1967, 0.7508], ["O", 0.4287, 0.4761, 0.6625], ["O", 0.9767, 0.1328, 0.6841], ["O", 0.0044, 0.7985, 0.6914], ["O", 0.0175, 0.9296, 0.6106], ["O", 0.7334, 0.3718, 0.573], ["Ca", 0.6568, 0.0364, 0.6167], ["O", 0.2254, 0.3941, 0.8209], ["O", 0.3599, 0.3826, 0.9652], ["O", 0.9902, 0.2636, 0.5285], ["Si", 0.9688, 0.1221, 0.8306], ["Si", 0.2903, 0.785, 0.9618], ["O", 0.1139, 0.041, 0.9832], ["O", 0.202, 0.8781, 0.9377], ["Ca", 0.7423, 0.5653, 0.5047], ["Si", 0.1161, 0.4635, 0.8425], ["O", 0.5951, 0.664, 0.7382], ["N", 0.4032, 0.0187, 0.7213], ["O", 0.2165, 0.2038, 0.8862], ["Ca", 0.6749, 0.7604, 0.6362], ["O", 0.8684, 0.0196, 0.5578], ["O", 0.2021, 0.7673, 0.5787], ["O", 0.6074, 0.1709, 0.8345], ["Si", 0.8983, 0.9152, 0.5872], ["N", 0.8342, 0.3176, 0.7081], ["O", 0.584, 0.6231, 0.4639], ["Ca", 0.6248, 0.0536, 0.7086], ["O", 0.4811, 0.6697, 0.6302], ["Ca", 0.6032, 0.5415, 0.9207], ["Ca", 0.5338, 0.9344, 0.9234], ["O", 0.382, 0.1565, 0.4987], ["O", 0.9081, 0.1819, 0.7937], ["Si", 0.3777, 0.573, 0.6336], ["Ca", 0.633, 0.5122, 0.6083], ["O", 0.1959, 0.3393, 0.5143], ["O", 0.7167, 0.1709, 0.4734], ["O", 0.3564, 0.7566, 0.8607], ["O", 0.1372, 0.1194, 0.4631], ["O", 0.429, 0.3409, 0.8489], ["O", 0.081, 0.6309, 0.4576], ["Ca", 0.2172, 0.9933, 0.873], ["Si", 0.8835, 0.656, 0.5681], ["O", 0.1365, 0.8864, 0.5149], ["O", 0.8767, 0.4296, 0.4595], ["O", 0.1793, 0.9582, 0.7432], ["Si", 0.7182, 0.6937, 0.8666], ["Ca", 0.7432, 0.0734, 0.7997], ["O", 0.1019, 0.3874, 0.58], ["O", 0.3953, 0.3836, 0.466], ["Si", 0.9976, 0.6909, 0.7219], ["Ca", 0.9, 0.4655, 0.8922], ["O", 0.3612, 0.8588, 0.4508], ["Si", 0.2354, 0.8091, 0.5348], ["Ca", 0.0675, 0.7517, 0.6307], ["Ca", 0.6503, 0.3517, 0.8395], ["O", 0.4232, 0.0012, 0.8771], ["O", 0.0912, 0.7181, 0.7556], ["N", 0.2602, 0.5449, 0.7274], ["Ca", 0.4635, 0.5212, 0.7307], ["O", 0.1589, 0.5917, 0.8407], ["Ca", 0.3218, 0.4104, 0.9006], ["Ca", 0.4842, 0.2964, 0.6577], ["Si", 0.4468, 0.7036, 0.8921], ["O", 0.3322, 0.8517, 0.0009], ["O", 0.0041, 0.2165, 0.8636], ["N", 0.5857, 0.7363, 0.8809], ["O", 0.3146, 0.9653, 0.6474], ["Ca", 0.3846, 0.3805, 0.5398], ["O", 0.6475, 0.6458, 0.9763], ["O", 0.928, 0.5979, 0.5276], ["O", 0.9891, 0.8447, 0.9621], ["Ca", 0.0308, 0.09, 0.7444], ["Si", 0.0974, 0.2679, 0.896], ["Ca", 0.2497, 0.3276, 0.7217], ["Ca", 0.028, 0.0674, 0.5186], ["O", 0.7748, 0.745, 0.826], ["Ca", 0.7875, 0.7935, 0.9613], ["Ca", 0.5365, 0.2371, 0.4708], ["O", 0.5926, 0.3439, 0.9177], ["Ca", 0.4005, 0.8279, 0.6066], ["O", 0.3065, 0.1891, 0.6722], ["O", 0.5577, 0.9542, 0.4858], ["Si", 0.0793, 0.9454, 0.9501], ["O", 0.0839, 0.0588, 0.8168], ["O", 0.8748, 0.0379, 0.8499], ["O", 0.9113, 0.7946, 0.5615], ["Ca", 0.875, 0.9486, 0.6827], ["Si", 0.7251, 0.3245, 0.9289], ["O", 0.3458, 0.8273, 0.762], ["Ca", 0.4761, 0.777, 0.4954], ["O", 0.7475, 0.4067, 0.7737], ["Si", 0.7115, 0.3201, 0.7358], ["Si", 0.1171, 0.279, 0.5503], ["Si", 0.3674, 0.3923, 0.8101], ["O", 0.7639, 0.1261, 0.6648], ["Ca", 0.4897, 0.1763, 0.8864], ["Ca", 0.9587, 0.3437, 0.7654], ["O", 0.9137, 0.2822, 0.6339], ["Ca", 0.8726, 0.1273, 0.9111], ["O", 0.4118, 0.5129, 0.7964], ["O", 0.7505, 0.5764, 0.6521], ["O", 0.3577, 0.5247, 0.5883], ["O", 0.606, 0.3829, 0.7125], ["Si", 0.6187, 0.3007, 0.5626], ["Ca", 0.276, 0.004, 0.4836], ["Ca", 0.5185, 0.8285, 0.7278], ["O", 0.7283, 0.5505, 0.8609], ["O", 0.8017, 0.8968, 0.62], ["O", 0.554, 0.9078, 0.5878], ["O", 0.7488, 0.9642, 0.9373], ["Ca", 0.9196, 0.8702, 0.8794], ["O", 0.876, 0.6557, 0.7411], ["O", 0.7782, 0.7531, 0.4839], ["Ca", 0.1738, 0.5604, 0.5846], ["O", 0.0449, 0.5885, 0.6923], ["Ca", 0.7528, 0.9905, 0.4938], ["Ca", 0.749, 0.8169, 0.7604], ["O", 0.8889, 0.9462, 0.7554], ["O", 0.3326, 0.0302, 0.798], ["O", 0.5681, 0.3497, 0.5216]]}, "definitions": "The barrier for holes is the channel's valence edge less the insulator's, and that for electrons is the insulator's conduction edge less the channel's. By our own rule, the glass's valence edge passes over one filled level for every 20 anions, which in oxides usually puts it 0.2 to 0.7 eV under the highest, and with nitrogen can put it further. Its conduction edge passes over up to as many empty levels that are spread over fewer than ten atoms.", "run_times": ["r²SCAN and HSE06 on the channel's crystal in our DFT code (8 atoms): 28 s on 16 vCPUs (AMD EPYC).", "melt, quench and vibrations of the glass with PET-MAD, 6 runs (112 atoms): 1,668 to 2,996 s each on 4 vCPUs (AMD EPYC, Intel Xeon).", "r²SCAN relaxation of the glass in our DFT code, 6 runs (112 atoms): 234 to 1,024 s each on 16 vCPUs (AMD EPYC, Intel Xeon).", "levels of the glass in our DFT code, once with HSE06 and twice with dielectric-dependent PBE0, 6 runs (112 atoms): 234 to 1,181 s each on 16 vCPUs (AMD EPYC, Intel Xeon).", "melt and quench of the insulator on the channel with PET-MAD, 10 runs (256 atoms): 764 to 1,571 s each on 16 vCPUs (AMD EPYC, Intel Xeon).", "r²SCAN relaxation of the stack in our DFT code, 10 runs (256 atoms): 234 to 544 s each on 16 vCPUs (AMD EPYC, Intel Xeon)."]}